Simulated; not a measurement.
{"formula": "Rb2Zn(SeO3)2", "space_group": "R-3m", "property": "band gap", "method": {"name": "HSE06, without phonons or spin–orbit coupling, but for the values that name the coupling", "program": "dft", "known_error": "In our tests on crystals other than halides to which it gave 4 to 6 eV, HSE06 missed 14 measured band gaps by 0.4 eV on average, nearly always too narrow, and 28 edges of absorption by as much, either way."}, "notes": ["HSE06's band edges were sought on its k-mesh, at points where the ground state's bands lie at or near their edges, and where its own levels pointed to a narrower gap. So a place that symmetry doesn't fix is usually taken from those bands, and is only rough.", "Coordinates of k are in the reciprocal axes of the conventional cell."], "structure": {"cell": {"a": 5.572, "c": 19.463}, "sites": [["Rb", "6c", 0, 0, 0.1952], ["Zn", "3a", 0, 0, 0], ["Se", "6c", 0, 0, 0.3663], ["O", "18h", 0.16, 0.84, 0.5967]], "relaxed_in": "r²SCAN", "starting_structure": "a calculated one, made by putting other elements into a structure from the Materials Project or the Crystallography Open Database and relaxing it with the learned potential PET-OMat"}, "values": {"band_gap_eV": 5.88, "gap_type": "indirect", "valence_top_at": "near k = (0.34, 0.34, 0)", "conduction_bottom_at": "Γ", "least_direct_gap_eV": 6.07, "least_direct_gap_at": "near k = (0.33, 0.33, 0)", "band_gap_with_spin_orbit_eV": 5.87}, "ground_state": {"method": "r²SCAN", "program": "dft", "energy_above_hull_meV_per_atom": 0, "band_gap_eV": 4.81, "magnetic_order": "none"}, "notes_on_the_results": {"notes": ["The gap with spin–orbit coupling is HSE06's, less the 0.01 eV that the coupling takes from the gap in r²SCAN on this structure."]}, "run_times": {"this_property": ["HSE06 single point with band energies (11 atoms, 36 k-points, bands at 4 k-points): 18 s on 16 vCPUs (Intel Xeon).", "r²SCAN+SOC single point with band energies (11 atoms, 4×4×4 k-mesh, with a search for the band edges over many further k-points): 12 s on 16 vCPUs (Intel Xeon).", "Together these used 8.0 vCPU-minutes.", "Of these, the runs added for a study of the band edges with spin–orbit coupling (methods run: r²SCAN+SOC) used 3.2 vCPU-minutes.", "A calculation may also rest on runs that weren't added for it."]}}